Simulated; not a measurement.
{"formula": "FrMnVF6", "space_group": "Imma", "property": "altermagnetism and spin splitting", "method": {"name": "r²SCAN+U (U = 1.7 eV on Mn and 1 eV on V)", "program": "dft", "known_error": "Its classing of a given order agreed with a second analysis for all 137 antiferromagnets in our tests, and r²SCAN overstated the largest splitting by 40% in the one metal that we set against photoemission (Yang et al., arXiv:2405.12575)."}, "notes": ["These values belong to the calculated collinear order, which may well not be the real one, and another order would have others.", "The remaining notes are on the crystal's structure and ground state.", "Nearly all the compounds of Fr from which the hull is built are copies of like elements' compounds, so a missing competing phase is likelier than usual.", "In our tests on five chlorides and bromides, the gap in r²SCAN with a U was up to 1.5 eV too narrow. We have tested no fluoride, whose gap may be several eV too narrow.", "r²SCAN+U can choose the wrong magnetic order, or give one to a crystal that really has none."], "structure": {"cell": {"a": 7.533, "b": 7.581, "c": 10.614}, "sites": [["Fr", "4e", 0, 0.25, 0.6277], ["Mn", "4c", 0.25, 0.25, 0.25], ["V", "4a", 0, 0, 0], ["F", "4e", 0, 0.25, 0.3304], ["F", "4e", 0, 0.25, 0.9418], ["F", "16j", 0.1812, 0.0444, 0.1227]], "relaxed_in": "r²SCAN+U (U = 1.7 eV on Mn and 1 eV on V)", "starting_structure": "a guess, made by putting other elements into another crystal's structure, with its cell estimated from like compounds, by learned potentials and a fit to DFT's volumes"}, "values": {"is_altermagnet": true, "largest_spin_moment_within_a_sphere_μB": 4.21, "wave_type": "d", "mean_splitting_in_the_top_1_eV_of_filled_states_eV": 0.056, "mean_splitting_in_the_bottom_1_eV_of_empty_states_eV": 0.011, "largest_splitting_in_those_filled_states_eV": 0.394, "is_clearly_below_other_sorts_of_order": false, "best_other_order_less_best_altermagnet_meV_per_magnetic_atom": -0.1}, "ground_state": {"method": "r²SCAN+U", "program": "dft", "energy_above_hull_meV_per_atom": 0, "magnetic_order": "antiferromagnetic"}, "notes_on_the_results": {"notes": ["In the calculated order, spins are opposed in half of the Mn–V pairs at 3.77 Å and in all of the Mn–Mn pairs at 3.77 Å. The real crystal's pattern can be another.", "It is an altermagnet, of d-wave type. No translation or inversion takes one spin's atoms to the other's, but a twofold rotation does. So the two spins' bands are split, with a sign that changes across two surfaces through Γ. Of the orders that were searched, the best that isn't an altermagnet lies within 0.5 meV per Mn or V atom of it, which is too close to rank. That compares the best order of each sort on the structure and k-points of the search's rougher runs, and so leaves out what each gains by relaxing. The two oppose about the same shares of the near pairs of spins, so a list of orders by those shares may show them as one. An order that alternates from cell to cell is no altermagnet. For each of the 5 distinct ways to double the cell, the one that is most like this order was also run, with no atom moved from this order's own relaxed structure. The lowest of those, which alternates across the (001) planes, lies within 0.5 meV per Mn or V atom of it, which is too close to rank. The energy that is given for the best other order counts the lowest of the doubled cells too.", "The splittings leave out spin–orbit coupling, and are between each band and the same band of the other spin at its k-point. A mean splitting is over a mesh of 251 k-points that is skewed to keep off the planes where symmetry allows no splitting. The largest splitting found in the top 1 eV of the filled states is 0.39 eV, between −1.02 and −0.62 eV from the valence top, at the zone-boundary point k = (0.5, 0, 0.5). Bands are paired in order of energy, which understates a splitting where they cross. Here k is in the reciprocal axes of the conventional cell."]}, "run_times": {"this_property": ["r²SCAN+U single point with band energies (18 atoms, 5×5×5 k-mesh, bands at 125 k-points, spin-polarised): 1.9 min on 16 vCPUs (Intel Xeon).", "r²SCAN+U single point, 6 runs (spin-polarised): from 42 s to 3.2 min (both of those: 36 atoms, 32 k-points) on 16 vCPUs, summing to 10 min.", "Together these used 3.3 vCPU-hours."]}}